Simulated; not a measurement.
{"formula": "Cs3NaMo2O8", "space_group": "P-3m1", "property": "Bader charges", "method": {"name": "r²SCAN, with Bader's analysis of the density", "program": "our DFT code", "known_error": "In our tests on over 100 crystals, our DFT code's and VASP's mean charges of an element differed by 0.01 e in the median, and by about 0.3 e at most, in perchlorates, where our DFT code's match a calculation with all the electrons."}, "notes": ["Sites are numbered by element in the order of the structure's list, and are given only where an element's atoms differ by 0.05 e or more.", "A Bader charge is not an oxidation state: in a salt it's usually smaller, and in an alloy it also counts how the atoms share the space.", "Our own script averages the atoms' charges, and gives any maximum of the density on a bond between two like atoms of a non-metal or metalloid to those atoms.", "The remaining notes are on the crystal's structure and ground state.", "In a wide-gap oxide of Ti, V, Nb, Ta, Mo or W, the gap in r²SCAN is typically 0 to 15% below the measured edge of absorption, by our tests."], "values": {"mean_charges_e": {"Cs": 0.88, "Na": 0.91, "Mo": 2.64, "O": -1.1}, "charges_of_unlike_sites_e": {"O1": -1.06, "O2": -1.12}, "mean_basin_volumes_Å3": {"Cs": 34.4, "Na": 9.3, "Mo": 11.1, "O": 19.0}}, "structure": {"cell": {"a": 6.336, "c": 8.24}, "sites": [["Cs", "1a", 0, 0, 0], ["Cs", "2d", "1/3", "2/3", 0.3304], ["Na", "1b", 0, 0, 0.5], ["Mo", "2d", "1/3", "2/3", 0.7642], ["O", "2d", "1/3", "2/3", 0.977], ["O", "6i", 0.1815, 0.8185, 0.6889]], "relaxed_in": "r²SCAN", "starting_structure": "a calculated one from the Open Quantum Materials Database"}, "ground_state": {"method": "r²SCAN", "program": "our DFT code", "energy_above_hull_meV_per_atom": 4, "magnetic_order": "none"}, "run_times": {"this_property": ["Our DFT code, r²SCAN single point with Bader charges (14 atoms, 144 k-points): 13 s on 4 vCPUs (AMD EPYC)."]}}